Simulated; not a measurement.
{"formula": "BeCdSn2As4", "space_group": "I-4", "property": "surface energy and band edges", "of": {"face": "(0 0 1)", "terminations": ["half a plane of CdSn, with 2 As at 1.59 Å beneath it as cut", "half a plane of CdSn, with 2 As at 1.59 Å beneath it as cut"]}, "method": {"name": "r²SCAN+rVV10 on a slab, with HSE06 for the band edges that are marked so", "program": "dft", "known_error": "In our tests on ten faces, ionisation energies were on average 0.4 eV off in HSE06 and 0.8 in r²SCAN, and up to 1.1 and 1.7 too low (MgO), and seven faces' affinities 0.3 and 0.4 eV off on average, and up to 0.9 and 1.2; the surface energy is untested."}, "notes": ["The band edges are the crystal's own, and leave out the face's states in the gap, which either side may hold.", "The cut leaves half of one plane on each side, and a face that ends in a whole plane can have very different values.", "The cut breaks 5.9 Cd–As (2.61 Å) and 5.9 Sn–As (2.60 Å) bonds per nm², for the two new faces together.", "The slab's two sides end in the same planes, but their atoms may lie differently, so its energy and stress are their means, and any pair of numbers has one for each.", "The slab is bare and stoichiometric. A learned potential (PET-OMat) chose its cut and starting positions, from which r²SCAN+rVV10 relaxed it, with its middle held. A reconstruction may have been missed.", "The remaining notes are on the crystal's structure and ground state.", "With spin–orbit coupling a gap in r²SCAN+rVV10 is usually too narrow, so it needn't be nearer the real one than the gap without."], "caution": "Some of these results are doubtful; see the notes after them.", "values": {"mean_surface_energy_J_per_m2": 0.99, "ionisation_energy_eV": [4.35, 4.31], "electron_affinity_eV": [3.86, 3.82], "ionisation_energy_hse06_eV": [4.4, 4.35], "electron_affinity_hse06_eV": [3.57, 3.51], "empty_surface_states_below_conduction_bottom_eV": 0.22, "mean_tensile_surface_stress_averaged_over_directions_N_per_m": 1.6, "outer_atoms_move_out_from_slab_middle_A": [{"Cd": -0.59, "Sn": -0.49}, {"Cd": -0.58, "Sn": -0.49}]}, "structure": {"cell": {"a": 5.817, "c": 11.733}, "sites": [["Be", "2a", 0, 0, 0], ["Cd", "2c", 0, 0.5, 0.25], ["Sn", "2b", 0, 0, 0.5], ["Sn", "2d", 0, 0.5, 0.75], ["As", "8g", 0.2238, 0.2248, 0.8854]], "relaxed_in": "r²SCAN+rVV10", "starting_structure": "a calculated one from the Open Quantum Materials Database", "slab": {"atoms": 64, "thickness_A": 23.5, "surface_cell": {"a": 5.82, "b": 11.63, "gamma": 90.0}}}, "ground_state": {"method": "r²SCAN+rVV10", "program": "dft", "energy_above_hull_meV_per_atom": 22, "magnetic_order": "none"}, "notes_on_the_results": {"notes": ["Relaxing forms new As–As bonds of 2.53 Å.", "It moves Sn atoms by up to 1.0 Å, so the values are of a face that has rearranged, and may no longer end as it was cut.", "The values leave out spin–orbit coupling, which takes the crystal's gap from 0.49 to 0.39 eV, and can move both band edges.", "Another cut of this face, which the learned potential puts about as low or lower, wasn't calculated to the end or failed a check.", "The remaining notes are on the crystal's structure and ground state.", "In r²SCAN+rVV10, a gap as narrow as this crystal's is often half the real one, or less."]}, "run_times": {"this_property": ["The learned potential PET-OMat, first guess at the structure, which DFT may not use (8 atoms): 11 s on 4 vCPUs (AMD EPYC).", "The learned potential PET-OMat, screening and relaxations of candidate slabs, 3 runs (at most 128 atoms): from 60 s (1 face) to 8.2 min (14 faces) on 16 vCPUs, summing to 11 min.", "r²SCAN+rVV10 single point, 35 runs: from 11 s (8 atoms, 168 k-points) to 8.6 min (64 atoms, 50 k-points, cell with vacuum) on 16 vCPUs (Intel Xeon), summing to 92 min.", "r²SCAN+rVV10 single point, 2 runs (8 atoms): 53 s (140 k-points) and 54 s (150 k-points) on 4 vCPUs (Intel Xeon).", "r²SCAN+rVV10 relaxation in a fixed cell, 9 runs (cell with vacuum): from 1.7 min (48 atoms, 8 k-points, 6 steps) to 6.4 min (64 atoms, 21 k-points, 6 steps) on 16 vCPUs, summing to 34 min.", "r²SCAN+rVV10 single point with band energies, 3 runs (cell with vacuum): from 3.2 min (56 atoms, 12 k-points, bands at 17 k-points) to 7.7 min (112 atoms, 6 k-points, bands at 14 k-points) on 16 vCPUs (Intel Xeon), summing to 17 min.", "r²SCAN+rVV10 single point with band energies, 2 runs (8 atoms, bands at 1 k-point): 16 s (75 k-points) and 20 s (5×5×5 k-mesh) on 4 vCPUs (Intel Xeon).", "HSE06 single point with band energies (8 atoms, 75 k-points, bands at 1 k-point): 22 s on 16 vCPUs (Intel Xeon).", "HSE06 single point, 4 runs (cell with vacuum): from 4.1 min (40 atoms, 6 k-points) to 20 min (80 atoms, 4 k-points) on 16 vCPUs (Intel Xeon), summing to 47 min.", "Together these used 54 vCPU-hours.", "These runs were for 7 cuts of its faces together."]}}